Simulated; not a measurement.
{"formula": "TlAsSe2", "space_group": "P2_1/c", "property": "relaxed structure and ground state", "method": {"name": "vdW-DF-cx", "program": "VASP 6.6.1", "in_general": "The crystal is relaxed with density functional theory in VASP, a plane-wave PAW code, using vdW-DF-cx, a nonlocal van der Waals functional, with spin. DFT starts from a learned potential's guess (PET-MAD or PET-OMat) where that lies near the starting structure, and from the starting structure too where the guess goes far. A few collinear magnetic orders are tried wherever a moment survives, and the relaxation keeps the starting symmetry unless such an order lowers it. All this is at 0 K, for perfectly ordered crystals, without zero-point energy, spin–orbit coupling or a Hubbard U. VASP gives the energies, forces and stresses, and our own optimiser moves the atoms and the cell, with the stress corrected for the finite cutoff.", "caveats": ["Spin–orbit coupling, which is left out, may narrow or close this gap. In our tests on 202 insulators with thallium, pooled over methods from PBE and r²SCAN to hybrids and G₀W₀, it took 0.15 eV off the gap in the median, and up to 1.0."]}, "structure": {"cell": {"a": 6.187, "b": 23.423, "c": 12.285, "beta": 107.81}, "sites": [["Tl", "4e", 0.0431, 0.1789, 0.2723], ["Tl", "4e", 0.1345, 0.568, 0.6095], ["Tl", "4e", 0.1507, 0.0741, 0.6148], ["Tl", "4e", 0.3288, 0.1762, 0.9974], ["As", "4e", 0.2219, 0.7001, 0.0004], ["As", "4e", 0.3945, 0.6909, 0.7438], ["As", "4e", 0.412, 0.5544, 0.3661], ["As", "4e", 0.4151, 0.0563, 0.3909], ["Se", "4e", 0.0179, 0.686, 0.7699], ["Se", "4e", 0.1584, 0.6992, 0.4919], ["Se", "4e", 0.2073, 0.0633, 0.1587], ["Se", "4e", 0.2222, 0.5642, 0.1513], ["Se", "4e", 0.3512, 0.0459, 0.8759], ["Se", "4e", 0.3471, 0.5452, 0.8853], ["Se", "4e", 0.4109, 0.1895, 0.5394], ["Se", "4e", 0.4572, 0.7083, 0.2286]], "relaxed_in": "vdW-DF-cx", "starting_structure": "a measured one from the Crystallography Open Database", "before_relaxation": {"space_group": "P2_1/c", "cell": {"a": 6.243, "b": 23.633, "c": 12.356, "beta": 106.66}, "sites": [["Tl", "4e", 0.0498, 0.1782, 0.2779], ["Tl", "4e", 0.1452, 0.5642, 0.6038], ["Tl", "4e", 0.152, 0.0743, 0.6166], ["Tl", "4e", 0.3366, 0.1716, 0.9951], ["As", "4e", 0.2152, 0.7027, 0.0051], ["As", "4e", 0.3765, 0.6894, 0.7474], ["As", "4e", 0.4101, 0.554, 0.3598], ["As", "4e", 0.4202, 0.0562, 0.3914], ["Se", "4e", 0.0105, 0.6903, 0.7627], ["Se", "4e", 0.1473, 0.6957, 0.4812], ["Se", "4e", 0.2256, 0.065, 0.1639], ["Se", "4e", 0.2292, 0.5674, 0.1479], ["Se", "4e", 0.3398, 0.0442, 0.8714], ["Se", "4e", 0.345, 0.5416, 0.885], ["Se", "4e", 0.4364, 0.1938, 0.5487], ["Se", "4e", 0.4432, 0.7148, 0.2196]]}}, "values": {"volume_Å3_per_atom": 26.49, "density_g_per_cm3": 6.85, "formation_energy_eV_per_atom": -0.218, "band_gap_eV": 0.71, "least_direct_gap_eV": 0.78, "magnetic_order": "none"}, "measured": ["Measured at an unlisted temperature: a = 6.243 Å, b = 23.633 Å, c = 12.356 Å and β = 106.66° (Wacker and Kutoglu, Zeitschrift für Kristallographie - New Crystal Structures, 2003; COD 8100311). The relaxed volume is 3.0% smaller. In the measured cell, the relaxed fractional coordinates put every atom within 0.20 Å of its measured place. One As atom's 3 nearest Se in the measured crystal lie at a mean of 2.38 Å, and in the relaxed one the same atoms lie at a mean of 2.47 Å. Either the calculation or the measurement may be at fault, since published coordinates are often much less sure than the cell."], "notes_on_the_results": {"notes": ["Relaxed TlAsSe₂: space group P2_1/c, 64 atoms in the primitive cell, 26.49 Å³ per atom, 6.85 g/cm³", "Neighbours: Tl1 and Tl3 have 7 Se at 3.13 to 3.43 Å. Tl2 and Tl4 have 7 Se at 3.10 to 3.59 Å, 1 As at 3.45 to 3.46 Å and 1 Tl at 3.75 Å [more As from 3.86 Å]. As1 and As4 have 4 Se at 2.39 to 2.75 Å. As2 and As3 have 3 Se at 2.39 to 2.57 Å and 1 Tl at 3.45 to 3.46 Å. Se1 has 2 As at 2.45 and 2.75 Å (89° apart) and 4 Tl at 3.21 to 3.59 Å. Se2 and Se5 have 1 As at 2.39 Å and 4 Tl at 3.10 to 3.42 Å. Se3 has 2 As at 2.47 and 2.75 Å (88° apart) and 4 Tl at 3.14 to 3.52 Å. Se4 and Se7 have 2 As at 2.46 to 2.57 Å (92 to 93° apart) and 3 Tl at 3.20 to 3.43 Å. Se6 and Se8 have 2 As (1 at 2.41 and 1 at 2.71 to 2.74 Å) (92 to 96° apart) and 3 Tl at 3.15 to 3.30 Å.", "DFT ends in this structure both from the starting structure and from a learned potential's guess.", "Formation energy: −0.218 eV per atom, from hcp Tl (space group P6_3/mmc), grey As (space group R-3m) and trigonal Se (space group P3_121).", "Magnetism: no moments survive from a start with parallel spins.", "Band gap (vdW-DF-cx): 0.71 eV, indirect, from a point near k = (0.44, 0, −0.32) to the zone-boundary point k = (0.5, 0, 0). At their nearest, the two edges' k-points lie 0.20 Å⁻¹ apart. The least direct gap is 0.78 eV, at a point near k = (0.47, 0, −0.33). Spin–orbit coupling, which is left out, may narrow or close this gap. In our tests on 202 insulators with thallium, pooled over methods from PBE and r²SCAN to hybrids and G₀W₀, it took 0.15 eV off the gap in the median, and up to 1.0. Here k is in the reciprocal axes of the conventional cell."]}, "run_times": {"this_calculation": ["The learned potential PET-MAD, first guess at the structure, which DFT may not use (64 atoms): 17 s on 4 vCPUs (Intel Xeon).", "VASP, vdW-DF-cx single point, 2 runs (64 atoms, 6 k-points, spin-polarised, light settings): 14 to 18 min each on 32 vCPUs (AMD EPYC).", "The learned potential PET-OMat, finite-difference Hessian to precondition DFT's relaxation, 5 runs (64 atoms): 19 to 28 s each on 4 vCPUs (AMD EPYC), summing to 1.9 min.", "VASP, vdW-DF-cx relaxation, 5 runs (64 atoms): from 69 min (6 k-points, 7 steps) to 5.6 h (6 k-points, 11 steps) on 32 vCPUs, summing to 12 h.", "VASP, vdW-DF-cx single point with band energies (64 atoms, 12 k-points, bands at 97 k-points): 3.8 h on 32 vCPUs (Intel Xeon).", "Together these used 507 vCPU-hours."]}}